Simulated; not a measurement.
{"formula": "Ni3Te2", "space_group": "R32", "property": "electric field gradients and quadrupole couplings", "method": {"name": "r²SCAN", "program": "our DFT code", "known_error": "In our tests on 74 crystals, 83 quadrupole couplings of various elements lay typically 10% from the measured ones, and within 25% four times in five, though small ones can be far off."}, "notes": ["The gradients are for atoms at rest. Vzz is the tensor's principal value of largest size. A coupling is the size of eQVzz/h, for the isotope's tabulated quadrupole moment Q (Stone, IAEA, INDC(NDS)-0833, 2021).", "Spin–orbit coupling is left out, which can move the gradients at and beside Te. In our tests it moved some heavy elements' by next to nothing, and Bi's in Bi₂Se₃ by over half.", "The gradient at Ni is less sure than the known error says. In our repeats of gradients over 0.3 × 10²¹ V/m² that passed our other checks, our DFT code's and VASP's sizes differed by over a quarter at 17 of 48 sites of Ni and 12 of 44 of Ir, against 4% of all others."], "caution": "Some of these results are doubtful; see the notes after them.", "values": {"sites": {"Ni": {"Vzz_1e21_V_per_m2": 2.17, "asymmetry": 0.87, "Vzz_axis": "at 68° to its shortest bond (to Te)", "isotope": "61Ni", "quadrupole_coupling_size_MHz": 8.51, "highest_NQR_line_MHz": 4.76}, "Te": {"Vzz_1e21_V_per_m2": 2.18, "asymmetry": 0.0}}}, "structure": {"cell": {"a": 6.334, "c": 7.592}, "sites": [["Ni", "9d", 0.2408, 0, 0], ["Te", "6c", 0, 0, 0.2643]], "relaxed_in": "r²SCAN", "starting_structure": "a calculated one from the Alexandria database"}, "ground_state": {"method": "r²SCAN", "program": "our DFT code", "energy_above_hull_meV_per_atom": 0, "magnetic_order": "none"}, "notes_on_the_results": {"notes": ["By Löwdin's projections, Ni's d orbitals hold 8.97 electrons, and dxy + dx²−y² − (dxz + dyz)/2 − dz² is +0.09, with z along the axis of Vzz. These counts move charge from anions to cations, so they compare only between sites with like neighbours, and to about 0.03 electron. A positive imbalance makes Vzz more positive, but uneven p orbitals, which aren't counted, often outweigh it.", "At Te, a coarser mesh of k-points may change the gradient by up to a quarter, or by 0.04 × 10²¹ V/m² where it is small.", "Where the asymmetry is near 1, Vzz's sign and axis say little."]}, "run_times": {"this_property": ["Our DFT code, r²SCAN single point with electric field gradients (5 atoms, 4,394 k-points): 18 s on 16 vCPUs (AMD EPYC).", "Our DFT code, r²SCAN single point with electric field gradients (5 atoms, 2,000 k-points): 40 s on 4 vCPUs (AMD EPYC).", "Our DFT code, r²SCAN single point (5 atoms, 1,024 k-points): 30 s on 4 vCPUs (AMD EPYC).", "Together these used 9.5 vCPU-minutes."]}}